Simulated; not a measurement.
{"series": "Steps on CoSi₂(111)", "what_changes": "the step's direction", "about": "These values are gathered from the members' own records, and the series may have further members that aren't given here. A pair of members is compared in the methods that have both. The methods disagree on it if two put it in opposite orders, each by more than any stated margin, and it's otherwise too close to tell if one is within that margin. Signs are counted likewise. A percentage is null where the mean size is within the margin. Agreement between methods doesn't show that they're right.", "quantities": [{"quantity": "the step's energy with the widest terraces calculated, in meV/Å", "methods_and_checks": ["Single points in VASP on PBEsol's structures, each stretched to the method's own bulk lattice, at 0 K and with no reconstruction. The slabs are about 18 Å thick, with 0.3 eV of smearing. The method missed our check against eight measured ratios of step energies, with a median error of 14% in r²SCAN+rVV10."], "members": [{"member": "the A step (close-packed, with a square microfacet)", "note": "Of the (221) face: The thinner slab moves PBEsol's dipole of 0.135 debye by 0.045, so the dipoles are only rough. Of the (553) face: The thinner slab moves PBEsol's dipole of 0.135 debye by 0.070, so the dipoles are only rough. Of the (597) face: The thinner slab moves PBEsol's dipole of 0.259 debye by 0.079, so the dipoles are only rough.", "r²SCAN+rVV10": 228.9, "PBEsol": 222.7, "RPBE": 215.4, "LDA": 234.0}, {"member": "the B step (close-packed, with a triangular microfacet)", "note": "Of the (221) face: The thinner slab moves PBEsol's dipole of 0.135 debye by 0.045, so the dipoles are only rough. Of the (553) face: The thinner slab moves PBEsol's dipole of 0.135 debye by 0.070, so the dipoles are only rough. Of the (597) face: The thinner slab moves PBEsol's dipole of 0.259 debye by 0.079, so the dipoles are only rough.", "r²SCAN+rVV10": 180.2, "PBEsol": 173.1, "RPBE": 137.0, "LDA": 184.2}, {"member": "the open step along [11-2]", "note": "Of the (221) face: The thinner slab moves PBEsol's dipole of 0.135 debye by 0.045, so the dipoles are only rough. Of the (553) face: The thinner slab moves PBEsol's dipole of 0.135 debye by 0.070, so the dipoles are only rough. Of the (597) face: The thinner slab moves PBEsol's dipole of 0.259 debye by 0.079, so the dipoles are only rough.", "r²SCAN+rVV10": 210.1, "PBEsol": 206.0, "RPBE": 182.9, "LDA": 217.5}], "agreement": {"margin": 3.0, "all methods": {"on_each_member's_sign": {"agree": 3, "disagree": 0}, "on_each_pair's_order": {"agree": 3, "disagree": 0}}, "PBEsol against r²SCAN+rVV10": {"on_each_member's_sign": {"agree": 3, "disagree": 0}, "on_each_pair's_order": {"agree": 3, "disagree": 0}, "mean_difference": -5.8, "mean_absolute_difference_as_percent_of_the_mean_size": 2.8, "mean_absolute_difference_in_changes_between_members_as_percent_of_their_mean_size": 6.2}, "RPBE against r²SCAN+rVV10": {"on_each_member's_sign": {"agree": 3, "disagree": 0}, "on_each_pair's_order": {"agree": 3, "disagree": 0}, "mean_difference": -28.0, "mean_absolute_difference_as_percent_of_the_mean_size": 13.5, "mean_absolute_difference_in_changes_between_members_as_percent_of_their_mean_size": 61.0}, "LDA against r²SCAN+rVV10": {"on_each_member's_sign": {"agree": 3, "disagree": 0}, "on_each_pair's_order": {"agree": 3, "disagree": 0}, "mean_difference": 5.5, "mean_absolute_difference_as_percent_of_the_mean_size": 2.7, "mean_absolute_difference_in_changes_between_members_as_percent_of_their_mean_size": 7.0}}}]}